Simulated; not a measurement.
{"formula": "C8H6BCl2N", "space_group": "P-1", "property": "band gap", "method": {"name": "HSE06, without phonons or spin–orbit coupling, but for the values that name the coupling", "program": "dft", "known_error": ""}, "notes": ["Coordinates of k are in the reciprocal axes of the conventional cell."], "structure": {"cell": {"a": 7.229, "b": 8.137, "c": 14.331, "alpha": 88.9, "beta": 76.92, "gamma": 88.52}, "sites": [["C", "2i", 0.0378, 0.4149, 0.1601], ["C", "2i", 0.0468, 0.5874, 0.1673], ["C", "2i", 0.1342, 0.3375, 0.0793], ["C", "2i", 0.1455, 0.681, 0.0944], ["C", "2i", 0.1946, 0.1023, 0.3263], ["C", "2i", 0.1863, 0.9289, 0.3314], ["C", "2i", 0.2232, 0.1919, 0.4005], ["C", "2i", 0.2096, 0.8469, 0.412], ["C", "2i", 0.2779, 0.2208, 0.5549], ["C", "2i", 0.2877, 0.8792, 0.5917], ["C", "2i", 0.3059, 0.1597, 0.6395], ["C", "2i", 0.3113, 0.9886, 0.659], ["C", "2i", 0.3378, 0.7188, 0.9401], ["C", "2i", 0.3766, 0.3799, 0.9005], ["C", "2i", 0.44, 0.6629, 0.8548], ["C", "2i", 0.4622, 0.493, 0.8341], ["H", "2i", 0.0293, 0.3527, 0.768], ["H", "2i", 0.0498, 0.6533, 0.7812], ["H", "2i", 0.151, 0.8132, 0.0985], ["H", "2i", 0.1737, 0.1661, 0.2625], ["H", "2i", 0.1606, 0.863, 0.2707], ["H", "2i", 0.2275, 0.3246, 0.3976], ["H", "2i", 0.2776, 0.3513, 0.5386], ["H", "2i", 0.3309, 0.2445, 0.6925], ["H", "2i", 0.3373, 0.9468, 0.7272], ["H", "2i", 0.3241, 0.8483, 0.9572], ["H", "2i", 0.4494, 0.5452, 0.2341], ["H", "2i", 0.4903, 0.2487, 0.1981], ["B", "2i", 0.2528, 0.4336, 0.996], ["B", "2i", 0.2486, 0.9386, 0.4967], ["N", "2i", 0.2491, 0.1189, 0.4842], ["N", "2i", 0.2453, 0.6128, 0.0103], ["Cl", "2i", 0.1056, 0.1253, 0.0762], ["Cl", "2i", 0.1874, 0.6337, 0.4129], ["Cl", "2i", 0.3125, 0.6705, 0.619], ["Cl", "2i", 0.4221, 0.1728, 0.8714]], "relaxed_in": "r²SCAN+rVV10", "starting_structure": "a measured one from the Crystallography Open Database"}, "values": {"band_gap_eV": 3.79, "gap_type": "direct", "valence_top_at": "zone-boundary point k = (0, 0.5, 0.5)", "conduction_bottom_at": "zone-boundary point k = (0, 0.5, 0.5)", "least_direct_gap_eV": 3.79, "band_gap_with_spin_orbit_eV": 3.79}, "ground_state": {"method": "r²SCAN+rVV10", "program": "dft", "energy_above_hull_meV_per_atom": 320, "band_gap_eV": 3.07, "magnetic_order": "none"}, "notes_on_the_results": {"notes": ["The valence bands are as high at the zone-boundary point k = (0, 0.5, 0), to within 0.01 eV.", "Spin–orbit coupling doesn't change the gap in r²SCAN on this structure, and so is taken not to change HSE06's.", "The remaining notes are on the crystal's structure and ground state.", "Its volume ends 5% smaller than in the measured structure from which it began. The calculation leaves out thermal and zero-point expansion."]}, "run_times": {"this_property": ["HSE06 single point with band energies (72 atoms, 12 k-points, bands at 6 k-points): 78 s on 32 vCPUs (Intel Xeon).", "r²SCAN single point, 2 runs (72 atoms): 8 s (18 k-points) and 22 s (60 k-points) on 16 vCPUs (AMD EPYC).", "r²SCAN single point with band energies, 2 runs (72 atoms, 18 k-points): 23 s (bands at 42 k-points) and 31 s (bands at 58 k-points) on 16 vCPUs (AMD EPYC).", "r²SCAN+SOC single point with band energies (72 atoms, 18 k-points, with a search for the band edges over many further k-points): 33 s on 16 vCPUs (AMD EPYC).", "Together these used 73 vCPU-minutes.", "Of these, the runs added for a study of the band edges with spin–orbit coupling (methods run: r²SCAN, r²SCAN+SOC) used 31 vCPU-minutes.", "A calculation may also rest on runs that weren't added for it."]}}